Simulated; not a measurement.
{"material": "Ag₃Sb on AlGaN₂(000-1)", "family": "contacts to nitride semiconductors", "design": {"semiconductor": "AlGaN2", "face": "(000-1)", "contact": "Ag3Sb"}, "name": "Ag₃Sb on AlGaN₂(000-1)", "semiconductor": "AlGaN2", "semiconductor_face": "(000-1)", "contact": "Ag3Sb", "contact_structure": "relaxed from COD 1510041", "contact_space_group": "Pmmn", "spin": "none, so any magnetic order is left out", "terminating_element": null, "segregated_element": null, "method": "Periodic cells of alternating semiconductor and contact, each with two interfaces and its own orientation of the contact, which takes the strain. The learned potential PET-MAD chose each cell's endings and arrangement. Our DFT code then relaxed all but the semiconductor's middle in r²SCAN (PAW, 480 eV). A barrier joins r²SCAN's Fermi level to the bulk's HSE06 band edges through the electrostatic potential in that middle, with spin–orbit coupling in the valence edge. It is the named face's, and the interface energy is the mean of that face's and the opposite one's. The interface energy is against the bulk semiconductor and the strained contact, whose strain energy is the learned potential's, at the chemical potentials given, which are in the middle of any range that is left free, and against the pure element for any added atoms. That with no reservoir has each cell at the potentials that favour it least, of those that the two crystals allow with the difference between the two mixed elements held as given. A relaxation has settled once its forces are under 0.12 eV/Å and the next step promises under 0.03 eV, or once they are under 0.35 eV/Å and two steps have gained under 0.03 eV.", "check_against_measurements": {"summary": "This method failed its comparison with measurements on such contacts. Against published electron barriers of 13 contacts on GaN and AlN, it was 1.16 eV off (root mean square), though studies of n-type and p-type layers differ by more than that among themselves. Within one study, the difference between two contacts was 1.00 eV off, which is worse than the 0.42 eV of predicting none. AlGaN₂, BN, most compounds and interface energies are unchecked. That comparison came before the search was made to favour stoichiometric faces, and a rerun of most of its cases was still worse than predicting none. The calculated gaps of GaN and AlN are 3.15 and 5.61 eV, against a measured 3.43 (Liu et al., MRS Proceedings) and 6.02 (Physical Review B 82, 075208, 2010). So these values are this method's, and aren't known to be a real contact's.", "properties": {}}, "notes": ["across this face the ordered alloy is a stack of pure planes, and each face is tried with only three of its four endings, so which parent compound's layer the contact meets, and a surplus of up to a plane, needn't be a preference", "on this polar face the barrier is rough, as the potential's slope in the semiconductor's middle is followed in a straight line to the face", "every interface is clean and at 0 K; the search lets the outer 3 to 4 Å of each crystal mix, which for a reactive metal can take up most or all of the contact, as that may be only 11 Å thick", "the search is short and can miss the lowest arrangement, and the barriers have no image lowering or band bending", "the k-mesh is shifted to leave out the zone's centre, so states at a band's very edge aren't sampled; a negative barrier means that the Fermi level lies in the band, and its size is rough", "VASP supplied the band edges' small steps from the k-mesh to the true extrema, and the spin–orbit shift", "the two mixed elements' chemical potentials differ as the energies of formation of AlN and GaN do, or as nearly as the contact allows", "in choosing the cells, any more or less N than a stoichiometric face has was priced at whichever end of the semiconductor's range of chemical potentials favours it least", "AlGaN₂ is an ordered crystal, which stands for the alloy with equal parts", "the search could add or remove outer atoms, so the element that meets the contact needn't be the one that usually ends this face"], "electron_barrier_eV": 3.22, "hole_barrier_eV": 0.97, "hse06_band_gap_eV": 4.18, "interface_energy_J_per_m2": 1.91, "interface_energy_with_no_reservoir_J_per_m2": 1.92, "values_are": "means over the cells", "cells_without_a_result": 0, "barrier_standard_error_eV": 0.24, "barrier_standard_error_is": "from these cells' scatter", "chemical_potentials_against_the_elements_eV": {"Al": -2.6, "Ga": -0.65, "N": -0.65, "Ag": 0.04, "Sb": 0.04}, "cells": [{"contact_face": "(100)", "contact_strains_percent": [4.9, 2.5], "area_angstrom2": 34.3, "formula": "Ag18Al20Ga16N36Sb6", "electron_barrier_eV": 3.46, "hole_barrier_eV": 0.73, "interface_energy_J_per_m2": 1.82, "rough_electron_barrier_at_the_opposite_face_eV": 1.34, "k_mesh": [6, 4, 1], "largest_force_eV_per_angstrom": 0.092, "relaxation_settled": true, "thickest_mixed_layer_angstrom": 0.0, "contact_atoms": 24, "contact_atoms_over_3.6_angstrom_from_the_semiconductors": 16, "structure_from_the_learned_potential": {"lattice_angstrom": [[4.718, 2.724, 0.0], [-3.145, 5.448, 0.0], [-2.732, 0.212, 37.157]], "species": ["Ag", "Ag", "Ag", "Sb", "Sb", "Ag", "Ag", "Ag", "Al", "Al", "N", "N", "N", "Al", "N", "Al", "Ga", "Ga", "N", "N", "N", "N", "Ga", "Ga", "Al", "Al", "Al", "Al", "N", "N", "N", "N", "Ga", "Ga", "Ga", "Ga", "N", "N", "N", "N", "Al", "Al", "Al", "Al", "N", "N", "N", "N", "Ga", "Ga", "Ga", "Ga", "N", "N", "N", "N", "Al", "Al", "Al", "Al", "N", "N", "N", "N", "Ga", "Ga", "Ga", "Ga", "N", "N", "N", "N", "Al", "Al", "Al", "Al", "N", "N", "N", "N", "Sb", "Ag", "Ag", "Ag", "Sb", "Ag", "Ag", "Ag", "Ag", "Ag", "Ag", "Sb", "Ag", "Ag", "Ag", "Sb"], "cartesian_positions_angstrom": [[1.282, 0.758, -15.323], [-0.302, 3.478, -15.319], [2.728, 3.418, -15.276], [1.166, 6.136, -15.31], [4.293, 4.311, -12.954], [2.858, 7.131, -12.967], [1.133, 4.368, -12.93], [-0.376, 7.004, -12.925], [3.162, 5.43, -10.468], [4.715, 2.738, -10.469], [0.006, 3.631, -9.916], [1.578, 0.906, -9.914], [1.587, 6.358, -9.945], [0.005, 5.448, -10.544], [3.137, 3.622, -9.883], [1.577, 2.721, -10.468], [1.573, 6.354, -7.926], [3.142, 3.627, -7.897], [0.003, 5.448, -7.29], [1.567, 2.719, -7.28], [3.144, 5.449, -7.29], [1.575, 8.167, -7.289], [-1.57, 6.353, -7.917], [0.001, 3.634, -7.919], [-1.572, 2.724, -5.373], [0.002, 5.447, -5.374], [0.002, -0.003, -5.372], [1.571, 2.722, -5.369], [1.572, 6.354, -4.821], [-1.573, 6.353, -4.82], [3.145, 3.63, -4.823], [-0.001, 3.631, -4.82], [1.573, 6.356, -2.846], [-1.573, 6.356, -2.846], [3.145, 3.632, -2.846], [0.0, 3.632, -2.846], [-1.573, 2.724, -2.178], [0.0, 5.448, -2.178], [0.0, 0.0, -2.178], [1.573, 2.724, -2.178], [-1.573, 2.724, -0.286], [0.0, 5.448, -0.286], [0.0, 0.0, -0.286], [1.573, 2.724, -0.286], [1.573, 6.356, 0.286], [-1.573, 6.356, 0.286], [3.145, 3.632, 0.286], [0.0, 3.632, 0.286], [1.573, 6.356, 2.252], [-1.573, 6.356, 2.252], [3.145, 3.632, 2.252], [0.0, 3.632, 2.252], [-1.573, 2.724, 2.919], [0.0, 5.448, 2.919], [0.0, 0.0, 2.919], [1.573, 2.724, 2.919], [-1.571, 2.725, 4.823], [0.003, 5.448, 4.819], [-0.001, -0.001, 4.819], [1.574, 2.726, 4.819], [1.572, 6.356, 5.385], [-1.573, 6.356, 5.377], [3.146, 3.631, 5.385], [0.002, 3.633, 5.386], [1.574, 0.91, 7.34], [1.575, 6.358, 7.36], [3.147, 3.634, 7.36], [-0.004, 3.63, 7.362], [3.142, 5.447, 7.998], [0.01, 0.007, 8.004], [-0.008, 5.454, 8.007], [1.573, 2.715, 8.007], [1.54, 8.153, 9.908], [0.035, 5.428, 9.912], [1.573, 2.764, 9.912], [-1.571, 2.725, 9.922], [-0.003, 3.63, 10.413], [1.574, 6.358, 10.415], [3.149, 3.632, 10.415], [1.572, 0.906, 10.501], [-1.545, 6.37, 12.612], [1.584, 6.398, 12.621], [3.188, 3.63, 12.621], [0.017, 3.649, 12.617], [1.607, 4.559, 14.848], [-0.083, 1.869, 14.881], [-1.573, 4.438, 14.883], [0.192, 7.378, 14.939], [3.243, 3.698, 17.257], [1.679, 6.401, 17.257], [0.008, 3.637, 17.24], [-1.582, 6.345, 17.089], [0.047, 1.84, 19.525], [0.077, 7.306, 19.525], [-1.533, 4.561, 19.527], [1.672, 4.591, 19.53]]}, "structure_relaxed_in_r2scan": {"lattice_angstrom": [[4.718, 2.724, 0.0], [-3.145, 5.448, 0.0], [-2.812, 0.154, 37.1]], "species": ["Ag", "Ag", "Ag", "Sb", "Sb", "Ag", "Ag", "Ag", "Al", "Al", "N", "N", "N", "Al", "N", "Al", "Ga", "Ga", "N", "N", "N", "N", "Ga", "Ga", "Al", "Al", "Al", "Al", "N", "N", "N", "N", "Ga", "Ga", "Ga", "Ga", "N", "N", "N", "N", "Al", "Al", "Al", "Al", "N", "N", "N", "N", "Ga", "Ga", "Ga", "Ga", "N", "N", "N", "N", "Al", "Al", "Al", "Al", "N", "N", "N", "N", "Ga", "Ga", "Ga", "Ga", "N", "N", "N", "N", "Al", "Al", "Al", "Al", "N", "N", "N", "N", "Sb", "Ag", "Ag", "Ag", "Sb", "Ag", "Ag", "Ag", "Ag", "Ag", "Ag", "Sb", "Ag", "Ag", "Ag", "Sb"], "cartesian_positions_angstrom": [[1.358, 0.859, -15.304], [-0.188, 3.526, -15.304], [2.723, 3.422, -15.283], [1.402, 6.29, -15.282], [4.207, 4.279, -12.936], [3.115, 7.292, -12.985], [1.258, 4.425, -12.889], [-0.247, 7.09, -12.879], [3.141, 5.4, -10.465], [4.674, 2.737, -10.472], [-0.02, 3.617, -9.918], [1.548, 0.894, -9.919], [1.568, 6.349, -9.949], [-0.022, 5.434, -10.574], [3.111, 3.609, -9.846], [1.567, 2.717, -10.521], [1.562, 6.348, -7.949], [3.125, 3.618, -7.897], [-0.009, 5.442, -7.291], [1.55, 2.709, -7.271], [3.131, 5.446, -7.28], [1.565, 8.157, -7.279], [-1.585, 6.347, -7.945], [-0.011, 3.624, -7.944], [-1.582, 2.722, -5.377], [-0.007, 5.443, -5.384], [-0.005, -0.008, -5.377], [1.56, 2.716, -5.374], [1.563, 6.35, -4.814], [-1.58, 6.348, -4.814], [3.137, 3.626, -4.818], [-0.009, 3.629, -4.814], [1.573, 6.356, -2.846], [-1.573, 6.356, -2.846], [3.145, 3.632, -2.846], [0.0, 3.632, -2.846], [-1.573, 2.724, -2.178], [0.0, 5.448, -2.178], [0.0, 0.0, -2.178], [1.573, 2.724, -2.178], [-1.573, 2.724, -0.286], [0.0, 5.448, -0.286], [0.0, 0.0, -0.286], [1.573, 2.724, -0.286], [1.573, 6.356, 0.286], [-1.573, 6.356, 0.286], [3.145, 3.632, 0.286], [0.0, 3.632, 0.286], [1.573, 6.356, 2.252], [-1.573, 6.356, 2.252], [3.145, 3.632, 2.252], [0.0, 3.632, 2.252], [-1.573, 2.724, 2.919], [0.0, 5.448, 2.919], [0.0, 0.0, 2.919], [1.573, 2.724, 2.919], [-1.571, 2.725, 4.826], [0.003, 5.449, 4.823], [0.0, 0.0, 4.822], [1.574, 2.726, 4.823], [1.573, 6.358, 5.384], [-1.572, 6.357, 5.376], [3.147, 3.631, 5.384], [0.003, 3.634, 5.384], [1.578, 0.911, 7.344], [1.579, 6.361, 7.361], [3.153, 3.635, 7.361], [0.001, 3.633, 7.362], [3.147, 5.449, 7.995], [0.014, 0.009, 8.008], [-0.002, 5.456, 8.002], [1.579, 2.718, 8.002], [1.55, 8.159, 9.916], [0.041, 5.431, 9.906], [1.578, 2.768, 9.906], [-1.566, 2.729, 9.918], [0.004, 3.635, 10.407], [1.579, 6.361, 10.42], [3.153, 3.636, 10.42], [1.583, 0.915, 10.495], [-1.458, 6.422, 12.607], [1.584, 6.351, 12.621], [3.147, 3.646, 12.621], [-0.113, 3.569, 12.605], [1.504, 4.5, 14.814], [-0.06, 1.834, 14.891], [-1.588, 4.478, 14.891], [0.241, 7.404, 14.956], [3.201, 3.747, 17.236], [1.698, 6.346, 17.236], [-0.033, 3.614, 17.251], [-1.47, 6.415, 17.059], [0.088, 1.79, 19.504], [0.126, 7.337, 19.485], [-1.551, 4.624, 19.505], [1.584, 4.546, 19.527]]}}, {"contact_face": "(010)", "contact_strains_percent": [2.5, -3.4], "area_angstrom2": 51.4, "formula": "Ag31Al30Ga24N54Sb12", "electron_barrier_eV": 2.98, "hole_barrier_eV": 1.21, "interface_energy_J_per_m2": 2.01, "rough_electron_barrier_at_the_opposite_face_eV": 0.65, "k_mesh": [6, 4, 1], "largest_force_eV_per_angstrom": 0.129, "relaxation_settled": true, "thickest_mixed_layer_angstrom": 0.0, "contact_atoms": 43, "contact_atoms_over_3.6_angstrom_from_the_semiconductors": 32, "structure_from_the_learned_potential": {"lattice_angstrom": [[4.718, 2.724, 0.0], [-4.718, 8.172, 0.0], [3.736, -4.295, 40.467]], "species": ["Ag", "Ag", "Ag", "Ag", "Ag", "Ag", "Ag", "Sb", "Ag", "Sb", "Sb", "Sb", "Ag", "Al", "Al", "Al", "N", "N", "N", "N", "N", "N", "Al", "Al", "Al", "Ga", "Ga", "Ga", "Ga", "N", "Ga", "N", "N", "N", "N", "N", "Ga", "Al", "Al", "Al", "Al", "Al", "Al", "N", "N", "N", "N", "N", "N", "Ga", "Ga", "Ga", "Ga", "Ga", "Ga", "N", "N", "N", "N", "N", "N", "Al", "Al", "Al", "Al", "Al", "Al", "N", "N", "N", "N", "N", "N", "Ga", "Ga", "Ga", "Ga", "Ga", "Ga", "N", "N", "N", "N", "N", "N", "Al", "Al", "Al", "Al", "Al", "Al", "N", "N", "N", "N", "N", "N", "Ga", "Ga", "Ga", "Ga", "Ga", "Ga", "N", "N", "N", "N", "N", "N", "Al", "Al", "Al", "Al", "Al", "Al", "N", "N", "N", "N", "N", "N", "Ag", "Ag", "Sb", "Ag", "Sb", "Ag", "Ag", "Ag", "Ag", "Ag", "Ag", "Ag", "Sb", "Sb", "Ag", "Ag", "Ag", "Ag", "Sb", "Sb", "Ag", "Ag", "Ag", "Ag", "Ag", "Ag", "Ag", "Ag", "Sb", "Sb"], "cartesian_positions_angstrom": [[-4.427, 9.361, -16.59], [2.338, 5.204, -16.814], [-1.845, 5.34, -16.5], [0.002, 9.296, -16.742], [2.475, 2.636, -15.331], [0.517, 6.965, -15.313], [-2.372, 7.864, -15.205], [-0.675, 2.948, -14.614], [-4.477, 8.45, -13.253], [-0.176, 5.478, -13.202], [1.545, 8.57, -13.23], [-1.93, 9.514, -12.811], [2.434, 4.245, -12.861], [0.01, 5.443, -10.485], [1.576, 8.201, -10.482], [-1.576, 8.223, -10.411], [3.154, 3.612, -9.862], [-1.557, 6.381, -9.952], [1.583, 6.369, -9.961], [0.017, 9.089, -9.886], [0.0, 3.604, -10.002], [-3.176, 9.074, -9.854], [3.129, 5.404, -10.443], [4.716, 2.72, -10.45], [1.613, 2.698, -10.508], [-1.568, 6.363, -7.927], [1.579, 6.361, -7.928], [0.008, 9.083, -7.893], [0.006, 3.621, -7.943], [3.149, 5.454, -7.302], [-3.157, 9.078, -7.882], [4.715, 2.718, -7.258], [1.564, 2.727, -7.279], [-3.133, 5.446, -7.297], [0.005, 5.442, -7.322], [-1.57, 8.171, -7.287], [3.146, 3.623, -7.879], [1.579, 8.169, -5.374], [-1.569, 8.169, -5.368], [3.147, 5.451, -5.375], [0.003, 5.446, -5.385], [0.001, -0.003, -5.353], [1.57, 2.726, -5.363], [0.005, 9.074, -4.824], [-3.142, 9.079, -4.822], [1.572, 6.354, -4.833], [-1.568, 6.352, -4.831], [3.144, 3.634, -4.824], [-0.002, 3.635, -4.827], [0.0, 9.08, -2.846], [-3.145, 9.08, -2.846], [1.573, 6.356, -2.846], [-1.573, 6.356, -2.846], [3.145, 3.632, -2.846], [0.0, 3.632, -2.846], [1.573, 8.172, -2.178], [-1.573, 8.172, -2.178], [3.145, 5.448, -2.178], [0.0, 5.448, -2.178], [0.0, 0.0, -2.178], [1.573, 2.724, -2.178], [1.573, 8.172, -0.286], [-1.573, 8.172, -0.286], [3.145, 5.448, -0.286], [0.0, 5.448, -0.286], [0.0, 0.0, -0.286], [1.573, 2.724, -0.286], [0.0, 9.08, 0.286], [-3.145, 9.08, 0.286], [1.573, 6.356, 0.286], [-1.573, 6.356, 0.286], [3.145, 3.632, 0.286], [0.0, 3.632, 0.286], [0.0, 9.08, 2.252], [-3.145, 9.08, 2.252], [1.573, 6.356, 2.252], [-1.573, 6.356, 2.252], [3.145, 3.632, 2.252], [0.0, 3.632, 2.252], [1.573, 8.172, 2.919], [-1.573, 8.172, 2.919], [3.145, 5.448, 2.919], [0.0, 5.448, 2.919], [0.0, 0.0, 2.919], [1.573, 2.724, 2.919], [1.577, 8.172, 4.817], [-1.573, 8.169, 4.819], [3.148, 5.452, 4.817], [0.001, 5.448, 4.823], [0.002, 0.001, 4.814], [1.57, 2.725, 4.819], [0.002, 9.08, 5.377], [-3.147, 9.079, 5.383], [1.576, 6.357, 5.388], [-1.574, 6.354, 5.39], [3.146, 3.633, 5.378], [-0.001, 3.631, 5.39], [0.004, 9.076, 7.336], [3.143, 3.639, 7.338], [1.575, 0.911, 7.35], [1.572, 6.356, 7.36], [-1.57, 6.35, 7.368], [-0.003, 3.637, 7.368], [-1.566, 8.179, 7.989], [1.582, 2.728, 7.993], [4.708, 2.719, 8.002], [0.006, 5.452, 8.006], [1.561, 8.173, 8.026], [3.141, 5.44, 8.028], [-1.605, 8.153, 9.882], [0.026, 0.015, 9.887], [1.542, 2.706, 9.889], [-3.111, 5.424, 9.939], [0.018, 5.457, 9.93], [-1.574, 2.768, 9.942], [-3.148, 9.077, 10.39], [-1.563, 6.362, 10.386], [0.013, 3.637, 10.396], [-0.014, 9.087, 10.499], [3.147, 3.62, 10.5], [1.579, 6.36, 10.507], [-1.434, 6.422, 12.562], [-3.219, 9.026, 12.617], [-0.162, 9.083, 12.61], [0.151, 3.724, 12.58], [3.105, 3.503, 12.613], [1.687, 6.423, 12.772], [-2.953, 6.74, 14.788], [-0.344, 5.306, 14.864], [-0.487, 2.373, 14.841], [2.075, 1.318, 15.226], [1.628, 3.864, 16.384], [-0.672, 7.756, 16.373], [4.363, 2.583, 16.259], [1.98, 6.692, 15.682], [1.935, 1.165, 18.064], [-0.484, 5.226, 17.856], [-0.697, 2.388, 17.721], [-3.06, 6.43, 17.691], [1.441, 3.654, 19.399], [-0.863, 7.669, 19.376], [4.302, 2.527, 19.182], [1.913, 6.595, 19.029], [-0.899, 2.267, 20.686], [-3.237, 6.328, 20.676], [1.696, 1.007, 20.978], [-0.672, 5.112, 20.873], [1.3, 3.54, 22.434], [-0.982, 7.607, 22.418], [4.045, 2.425, 22.355], [1.744, 6.52, 22.305]]}, "structure_relaxed_in_r2scan": {"lattice_angstrom": [[4.718, 2.724, 0.0], [-4.718, 8.172, 0.0], [3.623, -4.347, 40.511]], "species": ["Ag", "Ag", "Ag", "Ag", "Ag", "Ag", "Ag", "Sb", "Ag", "Sb", "Sb", "Sb", "Ag", "Al", "Al", "Al", "N", "N", "N", "N", "N", "N", "Al", "Al", "Al", "Ga", "Ga", "Ga", "Ga", "N", "Ga", "N", "N", "N", "N", "N", "Ga", "Al", "Al", "Al", "Al", "Al", "Al", "N", "N", "N", "N", "N", "N", "Ga", "Ga", "Ga", "Ga", "Ga", "Ga", "N", "N", "N", "N", "N", "N", "Al", "Al", "Al", "Al", "Al", "Al", "N", "N", "N", "N", "N", "N", "Ga", "Ga", "Ga", "Ga", "Ga", "Ga", "N", "N", "N", "N", "N", "N", "Al", "Al", "Al", "Al", "Al", "Al", "N", "N", "N", "N", "N", "N", "Ga", "Ga", "Ga", "Ga", "Ga", "Ga", "N", "N", "N", "N", "N", "N", "Al", "Al", "Al", "Al", "Al", "Al", "N", "N", "N", "N", "N", "N", "Ag", "Ag", "Sb", "Ag", "Sb", "Ag", "Ag", "Ag", "Ag", "Ag", "Ag", "Ag", "Sb", "Sb", "Ag", "Ag", "Ag", "Ag", "Sb", "Sb", "Ag", "Ag", "Ag", "Ag", "Ag", "Ag", "Ag", "Ag", "Sb", "Sb"], "cartesian_positions_angstrom": [[-4.312, 9.46, -16.676], [2.48, 5.312, -16.764], [-1.887, 5.457, -16.641], [0.101, 9.367, -16.763], [2.609, 2.675, -15.342], [0.558, 6.993, -15.285], [-2.368, 7.887, -15.251], [-0.613, 2.766, -14.491], [-4.43, 8.5, -13.192], [-0.147, 5.377, -13.243], [1.508, 8.592, -13.177], [-1.778, 9.409, -12.884], [2.389, 4.137, -12.774], [-0.0, 5.442, -10.525], [1.564, 8.2, -10.487], [-1.574, 8.225, -10.429], [3.157, 3.608, -9.835], [-1.564, 6.383, -9.943], [1.567, 6.369, -9.944], [0.011, 9.094, -9.868], [-0.025, 3.603, -9.992], [-3.17, 9.094, -9.879], [3.098, 5.388, -10.494], [4.712, 2.726, -10.443], [1.606, 2.736, -10.528], [-1.57, 6.362, -7.947], [1.572, 6.358, -7.95], [0.005, 9.086, -7.902], [-0.008, 3.621, -7.972], [3.142, 5.457, -7.289], [-3.159, 9.087, -7.908], [4.72, 2.721, -7.249], [1.554, 2.731, -7.274], [-3.136, 5.445, -7.288], [-0.0, 5.44, -7.313], [-1.576, 8.172, -7.282], [3.145, 3.625, -7.886], [1.576, 8.169, -5.379], [-1.574, 8.17, -5.374], [3.143, 5.454, -5.381], [-0.001, 5.445, -5.392], [0.0, -0.001, -5.358], [1.564, 2.727, -5.371], [0.002, 9.076, -4.818], [-3.144, 9.082, -4.814], [1.568, 6.354, -4.825], [-1.571, 6.354, -4.824], [3.142, 3.636, -4.82], [-0.005, 3.635, -4.819], [0.0, 9.08, -2.846], [-3.145, 9.08, -2.846], [1.573, 6.356, -2.846], [-1.573, 6.356, -2.846], [3.145, 3.632, -2.846], [0.0, 3.632, -2.846], [1.573, 8.172, -2.178], [-1.573, 8.172, -2.178], [3.145, 5.448, -2.178], [0.0, 5.448, -2.178], [0.0, 0.0, -2.178], [1.573, 2.724, -2.178], [1.573, 8.172, -0.286], [-1.573, 8.172, -0.286], [3.145, 5.448, -0.286], [0.0, 5.448, -0.286], [0.0, 0.0, -0.286], [1.573, 2.724, -0.286], [0.0, 9.08, 0.286], [-3.145, 9.08, 0.286], [1.573, 6.356, 0.286], [-1.573, 6.356, 0.286], [3.145, 3.632, 0.286], [0.0, 3.632, 0.286], [0.0, 9.08, 2.252], [-3.145, 9.08, 2.252], [1.573, 6.356, 2.252], [-1.573, 6.356, 2.252], [3.145, 3.632, 2.252], [0.0, 3.632, 2.252], [1.573, 8.172, 2.919], [-1.573, 8.172, 2.919], [3.145, 5.448, 2.919], [0.0, 5.448, 2.919], [0.0, 0.0, 2.919], [1.573, 2.724, 2.919], [1.575, 8.165, 4.819], [-1.575, 8.163, 4.821], [3.145, 5.445, 4.819], [-0.001, 5.442, 4.825], [-0.001, -0.005, 4.816], [1.568, 2.719, 4.821], [0.001, 9.074, 5.372], [-3.148, 9.073, 5.378], [1.574, 6.35, 5.384], [-1.575, 6.348, 5.385], [3.145, 3.627, 5.374], [-0.003, 3.625, 5.386], [0.002, 9.062, 7.334], [3.139, 3.625, 7.337], [1.572, 0.897, 7.348], [1.57, 6.34, 7.359], [-1.571, 6.337, 7.364], [-0.007, 3.623, 7.366], [-1.568, 8.165, 7.98], [1.578, 2.714, 7.987], [4.706, 2.705, 7.993], [0.004, 5.437, 8.002], [1.561, 8.159, 8.012], [3.14, 5.425, 8.021], [-1.61, 8.132, 9.875], [0.02, -0.004, 9.878], [1.533, 2.686, 9.884], [-3.112, 5.404, 9.924], [0.009, 5.437, 9.929], [-1.58, 2.746, 9.938], [-3.152, 9.057, 10.376], [-1.571, 6.345, 10.381], [0.005, 3.615, 10.398], [-0.013, 9.065, 10.481], [3.137, 3.595, 10.492], [1.574, 6.341, 10.486], [-1.438, 6.371, 12.569], [-3.189, 8.976, 12.597], [-0.1, 9.044, 12.586], [0.113, 3.75, 12.59], [3.066, 3.486, 12.604], [1.662, 6.372, 12.775], [-2.911, 6.737, 14.843], [-0.293, 5.338, 14.855], [-0.532, 2.424, 14.871], [2.089, 1.372, 15.164], [1.648, 3.868, 16.392], [-0.672, 7.827, 16.363], [4.382, 2.63, 16.237], [1.991, 6.738, 15.938], [1.965, 1.239, 18.008], [-0.434, 5.302, 17.856], [-0.66, 2.462, 17.762], [-3.013, 6.514, 17.752], [1.477, 3.701, 19.453], [-0.835, 7.769, 19.402], [4.362, 2.6, 19.18], [1.964, 6.68, 19.083], [-0.88, 2.305, 20.77], [-3.214, 6.412, 20.771], [1.719, 1.071, 20.91], [-0.66, 5.175, 20.842], [1.304, 3.61, 22.445], [-1.017, 7.655, 22.464], [4.032, 2.417, 22.424], [1.721, 6.596, 22.337]]}}], "run_times": ["structure search with the learned potential PET-MAD, 2 runs (96 to 151 atoms): 421 to 666 s each on 16 vCPUs (AMD EPYC).", "r²SCAN relaxation in our DFT code, 2 runs (96 to 151 atoms): 187 to 688 s each on 16 vCPUs (Intel Xeon).", "r²SCAN single point in our DFT code (96 atoms): 282 s on 16 vCPUs (Intel Xeon).", "r²SCAN single point in our DFT code (151 atoms): 344 s on 16 vCPUs (Intel Xeon)."]}